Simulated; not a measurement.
{"formula": "PtSi3As2", "space_group": "P1", "property": "point defect", "of": {"defect": "Sn on As's site", "site": ["As", "1a", 0.4394, 0.6853, 0.3144]}, "method": {"name": "r²SCAN supercell at one k-point, searched from several starting structures in PBEsol, corrected for its size, and set against HSE06's band edges", "program": "VASP 6.6.1, with our DFT code for the band edges and the permittivity, and pydefect 0.10.1 for the correction", "known_error": "Twenty-four acceptors' levels were 0.26 eV from measured ones on average, and mostly too deep; formation energies were 0.5 eV off for Schottky and Frenkel pairs, nearly all in halides, and a like calculation of neutral oxygen vacancies was 0.8 eV off."}, "notes": ["This method can miss carriers that trap themselves on low-spin Co in its oxides, so it may miss one on Pt here, and a shallow level may in truth be deep.", "Only the nearest neighbours are listed, so longer bonds may be left out."], "caution": "Some of these results are doubtful; see the notes after them.", "values": {"host_band_gap_eV": 0.76, "stable_charges": [0, -1], "transition_levels": [{"charges": "0/-1", "above_valence_band_eV": 0.01, "below_conduction_band_eV": 0.75, "kind": "shallow acceptor"}], "formation_energy_with_fermi_level_at_valence_band_top_eV": {"0": 1.52, "-1": 1.53}, "formation_energy_with_fermi_level_in_mid_gap_eV": 1.15, "growth_for_these_energies": {"favours_the_defect": "most", "chemical_potentials_from_elements_at_0_K_eV": {"Sn": 0.0, "As": -0.31}, "in_equilibrium_with": ["elemental Si", "elemental Sn", "solid PtSiAs (structure by analogy)"]}}, "structure": {"cell": {"a": 4.981, "b": 5.672, "c": 8.334, "alpha": 91.86, "beta": 93.25, "gamma": 108.06}, "sites": [["Pt", "1a", 0, 0, 0], ["Pt", "1a", 0.1417, 0.277, 0.428], ["Si", "1a", 0.1945, 0.7468, 0.8361], ["Si", "1a", 0.3239, 0.0518, 0.2341], ["Si", "1a", 0.4845, 0.312, 0.6563], ["Si", "1a", 0.7251, 0.6182, 0.102], ["Si", "1a", 0.8125, 0.2491, 0.1872], ["Si", "1a", 0.8188, 0.9044, 0.5021], ["As", "1a", 0.3373, 0.4081, 0.9124], ["As", "1a", 0.4394, 0.6853, 0.3144], ["As", "1a", 0.6402, 0.9866, 0.7515], ["As", "1a", 0.9402, 0.5613, 0.5942]], "relaxed_in": "r²SCAN", "starting_structure": "a calculated one from the Alexandria database"}, "ground_state": {"method": "r²SCAN", "program": "our DFT code", "energy_above_hull_meV_per_atom": 0, "magnetic_order": "none"}, "notes_on_the_results": {"notes": ["Charges from +3 to −1 were calculated, in a supercell of 48 atoms whose images lie 10.0 Å apart. There, at one mean-value k-point, away from Γ, VASP relaxed 16 defect structures with PBEsol, and then, with r²SCAN, the best at each charge that the defect held. A relaxation stops, often at its first step in the second functional, once it is predicted to gain under 4 meV more in the first or 8 meV in the second, and that gain is counted. One that runs out of steps may have up to 50 meV left. The size correction (after Kumagai and Oba) uses a static permittivity of 19 to 22 by axis. Of three sites it is on the one that is lowest at a charge of −1, by 0.06 and 0.26 eV in PBEsol. Its other charges were started only there, and on another site its levels may differ. Of the four sites that As has, only three were calculated.", "Aligned by the mean electrostatic potential, HSE06's valence-band top lies 0.18 eV below r²SCAN's, and its conduction-band bottom 0.07 eV above r²SCAN's, whose gap is 0.51 eV with the supercell's settings. These values leave out spin–orbit coupling, which hardly changes the ground state's gap. Unless it is said below, a deep level stays put while those edges move, so its depth changes by that edge's shift.", "The level (0/−1) is shallow: no deeper state of its hole was found by a search that began in PBEsol, and a hydrogen-like model with a calculated band mass of 0.31 free-electron masses binds it by under 0.01 eV.", "At a charge of −1, it has 3 Si at 2.52 to 2.56 Å and 1 Pt at 2.62 Å, where As had 3 Si at 2.38 to 2.43 Å and 1 Pt at 2.58 Å.", "These further numbers aren't settled. A state at a charge of 0 isn't counted, since some of the charge is in a band. If it is counted, then by r²SCAN's own states, at +3, +1, 0 and −1, (0/−1) lies 0.09 eV inside the valence band. A carrier in a wide orbital is counted from its band edge there, and moves with it from r²SCAN to HSE06. The energy of so spread a hole depends on the cell. At its one k-point, the perfect crystal's highest filled level lies 0.40 eV below the valence-band top.", "With the Fermi level at the valence-band top, the formation energy is 2.75 eV at a charge of +3. By these runs that charge is never stable, and in a larger cell the defect may not keep it.", "The remaining notes are on the crystal's structure and ground state.", "At its size, the gap in r²SCAN is typically 20 to 40% too narrow, by our tests, and can be under half the real one."]}, "run_times": {"this_property": ["Our DFT code, r²SCAN single point (12 atoms, 48 k-points): 9 s on 4 vCPUs (AMD EPYC).", "Our DFT code, HSE06 single point with band energies (12 atoms, 80 k-points, bands at 9 k-points): 7.0 min on 16 vCPUs (Intel Xeon).", "Our DFT code, r²SCAN single point with band energies (12 atoms, 90 k-points, bands at 4 k-points): 41 s on 4 vCPUs (Intel Xeon).", "Our DFT code, r²SCAN DFPT Γ-point phonons, permittivity and Born charges with their ground state (12 atoms, 120 k-points, further k-points of its own for the field's response): 4.0 min on 16 vCPUs (AMD EPYC).", "pydefect, finite-size charge corrections, 18 runs: 2 to 3 s each on 4 vCPUs (AMD EPYC), summing to 41 s.", "Its runs, timed or not, include those on the perfect crystal, and any on an element, but not those behind its hull of competing phases."]}}